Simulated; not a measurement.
{"formula": "Pt7Zn12", "space_group": "Pbam", "property": "surface energy and work function", "of": {"face": "(0 1 0)", "termination": "PtZn, with Zn at 0.52 Å beneath it as cut"}, "method": {"name": "r²SCAN on a slab", "program": "dft", "known_error": "In our r²SCAN tests, work functions were 0.2 eV too low on average and up to 0.7 (37 faces of 16 crystals), and five elements' mean surface energies within 21% of measurement; compounds' are untested."}, "notes": ["The surface stress is rough: in our test on one face of a metal, it went from 0.8 to 1.9 N/m with the mesh and the thickness.", "The cut breaks 41.5 Pt–Zn (2.64 to 3.04 Å) and 10.4 Zn–Zn (2.61 Å) bonds per nm², for the two new faces together.", "The slab is bare and stoichiometric. A learned potential (PET-OMat) chose its cut and starting positions, from which r²SCAN relaxed it. A reconstruction may have been missed, and no other thickness was tried.", "The values leave out spin–orbit coupling."], "structure": {"cell": {"a": 6.953, "b": 28.817, "c": 2.774}, "sites": [["Pt", "2a", 0, 0, 0], ["Pt", "4g", 0.0058, 0.1442, 0], ["Pt", "4g", 0.0381, 0.7188, 0], ["Pt", "4g", 0.0369, 0.5675, 0], ["Zn", "4h", 0.1236, 0.0713, 0.5], ["Zn", "4h", 0.1309, 0.6433, 0.5], ["Zn", "4h", 0.1399, 0.216, 0.5], ["Zn", "4h", 0.183, 0.492, 0.5], ["Zn", "4h", 0.2278, 0.8006, 0.5], ["Zn", "4h", 0.2547, 0.8986, 0.5]], "relaxed_in": "r²SCAN", "starting_structure": "a measured one from the Crystallography Open Database", "slab": {"atoms": 38, "thickness_A": 28.8, "surface_cell": {"a": 2.77, "b": 6.95, "gamma": 90.0}}}, "values": {"surface_energy_J_per_m2": 1.21, "work_function_eV": 4.58, "tensile_surface_stress_averaged_over_directions_N_per_m": 0.4, "outer_atoms_move_out_from_slab_middle_A": {"Zn": 0.03, "Pt": -0.18}}, "ground_state": {"method": "r²SCAN", "program": "dft", "energy_above_hull_meV_per_atom": 1, "magnetic_order": "none"}, "run_times": {"this_property": ["The learned potential PET-OMat, first guess at the structure, which DFT may not use (38 atoms): 11 s on 4 vCPUs (AMD EPYC).", "The learned potential PET-OMat, screening and relaxations of candidate slabs, 5 runs: from 82 s (at most 112 atoms, 1 face) to 4.0 min (at most 112 atoms, 5 faces) on 16 vCPUs (Intel Xeon), summing to 11 min.", "r²SCAN relaxation in a fixed cell, 5 runs (cell with vacuum): from 64 s (38 atoms, 78 k-points, 4 steps) to 5.2 min (76 atoms, 26 k-points, 4 steps) on 16 vCPUs, summing to 16 min.", "r²SCAN single point, 8 runs: from 73 s (38 atoms, 160 k-points, cell with vacuum) to 5.7 min (76 atoms, 40 k-points, cell with vacuum) on 16 vCPUs, summing to 23 min.", "Together these used 13 vCPU-hours.", "These runs were for 5 cuts of its faces together."]}}